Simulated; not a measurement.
{"formula": "Co3Pt5", "space_group": "P4/mmm", "property": "magnetic ground state among collinear orders", "method": {"name": "r²SCAN", "program": "dft", "known_error": "On metals of V to Ni other than oxides and halides in our tests, it told rightly whether a magnet has a net moment or is an antiferromagnet in 82 of 96, made strong magnets' net moments 14% too large on average, and gave moments to 13 of 22 that have no magnetic order."}, "notes": ["The moments are spins alone, and a site's is that within a sphere whose radius is about 0.4 of its atom's shortest bond.", "A label such as Co1 counts that element's sites, in the structure's order.", "The values with spin–orbit coupling rest on a further run, with no atom moved and the spins started along c. All the others leave it out.", "Moments that are too large can reverse the polarisation's sign, as they do in iron.", "r²SCAN puts the magnetic metals Cr, Fe and Co too low in energy beside many of their compounds, so one that has been made can seem unstable, most of all where that element is among its competing phases.", "In our tests r²SCAN made most magnetic metals' net moments too large, a few by over half. A weak moment can be several times too large, and even a large one may not be real."], "caution": "Some of these results are doubtful; see the notes after them.", "structure": {"cell": {"a": 2.704, "c": 15.155}, "sites": [["Co", "1a", 0, 0, 0], ["Co", "2h", 0.5, 0.5, 0.3775], ["Pt", "1b", 0, 0, 0.5], ["Pt", "2g", 0, 0, 0.2593], ["Pt", "2h", 0.5, 0.5, 0.1191]], "relaxed_in": "r²SCAN", "starting_structure": "a calculated one from the Alexandria database"}, "values": {"magnetic_order": "ferromagnetic", "kind_of_order_is_decided_in_this_method": true, "net_moment_μB_per_formula_unit": 8.01, "magnetisation_T": 0.84, "site_moments_μB": {"Co1": 2.26, "Co2": 2.24, "Pt1": 0.39, "Pt2": 0.33, "Pt3": 0.32}, "spin_polarisation_at_fermi_level_percent": -51, "with_spin_orbit": {"sizes_of_spin_moments_μB": {"Co": 2.22, "Pt": 0.33}, "net_spin_moment_μB_per_formula_unit": 7.93}, "without_it_on_the_same_k_points": {"sizes_of_spin_moments_μB": {"Co": 2.24, "Pt": 0.34}, "net_spin_moment_μB_per_formula_unit": 8.0}, "list_of_orders": [{"order": "parallel spins", "energy_meV_per_magnetic_atom": 0}, {"order": "spins opposed in none of the Co1–Co1 pairs at 2.70 Å, all of the Co2–Co2 pairs at 3.71 Å and none of the Co1–Co2 pairs at 6.04 Å", "energy_meV_per_magnetic_atom": 12.2}, {"order": "spins opposed in none of the Co1–Co1 pairs at 2.70 Å, none of the Co2–Co2 pairs at 3.71 Å and all of the Co1–Co2 pairs at 6.04 Å", "energy_meV_per_magnetic_atom": 23}, {"order": "spins opposed in all of the Co1–Co1 pairs at 2.70 Å, all of the Co2–Co2 pairs at 3.71 Å and half of the Co1–Co2 pairs at 6.04 Å", "energy_meV_per_magnetic_atom": 142}]}, "ground_state": {"method": "r²SCAN", "program": "dft", "energy_above_hull_meV_per_atom": 1}, "notes_on_the_results": {"notes": ["By their coarse meshes of k-points, the list's energies can be several meV off.", "The polarisation is averaged over about 0.1 eV, and is negative since it favours the minority spin.", "This is the lowest state found from 12 collinear starts. The list's distances and energies, per Co, are from rougher runs with fewer k-points, on the structure relaxed from parallel spins. With the two compared states relaxed and with the full k-points, the best other state lies 10.0 meV per Co higher. The list leaves out further states, from +23 up."]}}